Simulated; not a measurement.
{"formula": "La3RuGe2", "space_group": "Pnma", "property": "Mössbauer parameters", "of": {"nucleus": "99Ru"}, "method": {"name": "r²SCAN", "program": "dft", "known_error": "In our tests its isomer shifts missed 11 measured ones by 0.06 mm/s on average, of a range of 1.9."}, "notes": ["The parameters are for atoms at rest. Velocities are for the γ ray of 89.4 keV. The coupling is eQVzz, for the excited level's tabulated quadrupole moment Q of +231 mb (Stone, IAEA, INDC(NDS)-0833, 2021).", "The isomer shift is against Ru metal, from the density at the nucleus by a straight line that is fitted to the measured shifts of 11 sites. Four of those are complex ions, which we calculated in salts of our own choice. We haven't compared this nucleus's calculated couplings with measured ones."], "structure": {"cell": {"a": 12.417, "b": 4.497, "c": 11.433}, "sites": [["La", "4c", 0.0635, 0.25, 0.1213], ["La", "4c", 0.2217, 0.25, 0.7899], ["La", "4c", 0.382, 0.25, 0.0475], ["Ru", "4c", 0.1209, 0.25, 0.3431], ["Ge", "4c", 0.2935, 0.25, 0.4832], ["Ge", "4c", 0.482, 0.25, 0.8079]], "relaxed_in": "r²SCAN", "starting_structure": "a calculated one from the Alexandria database"}, "values": {"sites": {"Ru": {"isomer_shift_mm_per_s": -0.21, "quadrupole_coupling_mm_per_s": 1.35, "Vzz_1e21_V_per_m2": 17.4, "asymmetry": 0.29, "Vzz_axis": "at 87° to its shortest bond (to Ge)"}}}, "ground_state": {"method": "r²SCAN", "program": "dft", "energy_above_hull_meV_per_atom": 22, "magnetic_order": "none"}, "notes_on_the_results": {"notes": ["By Löwdin's projections, Ru's d orbitals hold 7.44 electrons, and dxy + dx²−y² − (dxz + dyz)/2 − dz² is −0.10, with z along the axis of Vzz. These counts move charge from anions to cations, so they compare only between sites with like neighbours, and to about 0.03 electron. A positive imbalance makes Vzz more positive, but uneven p orbitals, which aren't counted, often outweigh it."]}, "run_times": {"this_property": ["r²SCAN single point with electric field gradients, 2 runs (24 atoms): 24 s (144 k-points) and 67 s (288 k-points) on 16 vCPUs.", "r²SCAN single point (24 atoms, 144 k-points): 88 s on 16 vCPUs (Intel Xeon).", "Together these used 48 vCPU-minutes."]}}